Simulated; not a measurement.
{"formula": "ZnNiPt2O6", "space_group": "Cmmm", "property": "band gap under pressure", "method": {"name": "r²SCAN+U (U = 2.4 eV on Ni), from cells of slightly less and more volume with the shape and atoms relaxed, at 0 K", "program": "dft", "known_error": "In our tests of r²SCAN on nine mostly stiff crystals without moments, the gap's dE/d ln V was on average 1.0 eV from the measured one and its dE/dP 7 meV per GPa, though a soft crystal's error per GPa can be many times that."}, "notes": ["The slopes leave out spin–orbit coupling, which can change them.", "The remaining notes are on the crystal's structure and ground state.", "In a compound of low-spin Fe, Co or Ni without moments, the gap in r²SCAN+U can be too wide as well as too narrow."], "structure": {"cell": {"a": 6.932, "b": 9.758, "c": 3.136}, "sites": [["Zn", "2a", 0, 0, 0], ["Ni", "2b", 0.5, 0, 0], ["Pt", "4f", 0.25, 0.25, 0.5], ["O", "4j", 0, 0.1448, 0.5], ["O", "8p", 0.1971, 0.3739, 0]], "relaxed_in": "r²SCAN+U (U = 2.4 eV on Ni)", "starting_structure": "a calculated one, made by putting other elements into a structure from the Materials Project or the Crystallography Open Database and relaxing it with the learned potential PET-OMat"}, "values": {"gap_slope_with_pressure_meV_per_GPa": 8.9, "gap_slope_with_log_volume_eV": -2.01, "least_direct_gap_slope_with_log_volume_eV": -3.42, "hydrostatic_bulk_modulus_GPa": 226}, "ground_state": {"method": "r²SCAN+U", "program": "dft", "energy_above_hull_meV_per_atom": 51, "band_gap_eV": 1.19, "band_gap_with_spin_orbit_eV": 1.23, "magnetic_order": "none"}, "notes_on_the_results": {"notes": ["With 2% less and more volume (steps of 0.02 in ln V), and the shape and atoms relaxed, the pressure changes by +4.73 and −4.32 GPa, which is a bulk modulus of 226 GPa. Each 1% of volume changes a by 0.40%, b by 0.26% and c by 0.34%.", "The r²SCAN+U gap changes by +40 meV when squeezed and by −40 meV when stretched, so dE/d ln V is −2.01 eV and dE/dP is 8.9 meV per GPa.", "The least direct gap changes by +70 meV when squeezed and by −67 meV when stretched, so its dE/d ln V is −3.42 eV and its dE/dP is 15.1 meV per GPa."]}, "run_times": {"this_property": ["r²SCAN+U relaxation in a fixed cell, 6 runs (10 atoms, 384 k-points): from 6 s (1 step) to 13 s (4 steps) on 16 vCPUs (AMD EPYC), summing to 61 s.", "r²SCAN+U single point with band energies, 3 runs (10 atoms, 384 k-points, bands at 59 k-points): 14 to 15 s each on 4 vCPUs (AMD EPYC), summing to 43 s.", "Together these used 19 vCPU-minutes."]}}